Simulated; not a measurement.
{"material": "amorphous La₀.₈Si₀.₂O₀.₉₇N₀.₄₂ on 4H-SiC", "family": "amorphous insulators on GaN and silicon carbide", "design": {"channel": "4H-SiC", "host": "La", "guest": "Si", "share": 0.2, "nitrogen": 0.3}, "what": "one periodic stack of amorphous La₀.₈Si₀.₂O₀.₉₇N₀.₄₂ and 4H-SiC(0001), with two interfaces", "formula": "La32C120H24N20O46Si128", "method": "Quenched from the melt with the learned potential PET-MAD, and partly relaxed in r²SCAN with the channel's inner planes held. The barriers use this stack's line-up, HSE06 edges for the channel, and dielectric-dependent PBE0 edges for the vibrating glass. The channel is two mirrored halves, whose backs are capped with hydrogen and face each other across a gap.", "check_against_measurements": {"summary": "Barriers for holes were compared with 18 photoemission values from three groups, mostly of simple oxides on GaN. A change of insulator within one group's values was 0.63 eV off, against 1.03 eV for predicting no change, but among the metal oxides alone it was hardly better than predicting no change. Barriers for electrons failed the same check (1.6 eV off, no better than no change), and oxynitrides, the interface's own dipole and the other properties are unchecked.", "properties": {"barrier for holes": {"bar": "missed, with an error in a change of 0.63 eV, where 0.5 was allowed and predicting no change gives 1.03", "least_change_taken_as_resolved": "0.65 eV"}}, "failed": {"barrier for electrons": "an error in a change of 1.63 eV, against a bar of 0.50 and 1.60 for predicting no change"}}, "known_limit": "Against 12 measured cases on GaN and SiC, ten of this method's conduction edges were within about 0.8 eV, as often high as low. MgO's was about 3 eV too low, and that of an oxide of Al and Ti 1.5 eV too high. So a change in the barrier for electrons between insulators was no better than predicting none.", "caveats": ["By our own rule, a cell is partly crystallised if its cations' strongest Bragg peak is over half a perfect crystal's. Glassy ones have 0.15 to 0.4 of it, and some lie between.", "The hybrid's gaps of these glasses can miss those of real films by about 2 eV either way. Silica's is 9.9 eV against a measured 8.9 (Afanas'ev and Stesmans, 2000), and MgO's barriers on GaN are 2.3 eV for holes and 0.1 for electrons, against a measured 1.2 and 2.8 (Supardan and colleagues, 2019)."], "quench_ps": 13.8, "partly_crystallised": false, "strongest_bragg_peak_of_the_cations": 0.256, "barriers_ev": {"electrons": -0.182, "holes": 0.764}, "r2scan_gap_at_one_k_point_ev": 1.356, "largest_force_left_ev_angstrom": 0.134, "structure_from_learned_potential": {"lattice_angstrom": [[9.228, 5.328, 0.0], [-9.228, 5.328, 0.0], [0.0, 0.0, 47.324]], "sites_fractional": [["Si", 0.9997, 0.5015, 0.5812], ["Si", 0.166, 0.842, 0.5812], ["Si", 0.9952, 0.9997, 0.58], ["Si", 0.1689, 0.3346, 0.5811], ["Si", 0.3302, 0.668, 0.5798], ["Si", 0.3334, 0.1668, 0.5768], ["Si", 0.5015, 0.4989, 0.5773], ["Si", 0.6599, 0.8295, 0.5804], ["Si", 0.4982, 0.0004, 0.5782], ["Si", 0.6672, 0.3343, 0.5772], ["Si", 0.8316, 0.6669, 0.5819], ["Si", 0.8298, 0.1664, 0.5772], ["C", 0.1641, 0.6694, 0.567], ["C", 0.3339, 0.0015, 0.5652], ["C", 0.165, 0.1666, 0.5665], ["C", 0.3335, 0.5008, 0.5667], ["C", 0.4969, 0.8333, 0.5662], ["C", 0.5003, 0.3335, 0.5642], ["C", 0.6663, 0.6668, 0.5663], ["C", 0.8283, 0.9981, 0.5663], ["C", 0.6649, 0.1669, 0.5645], ["C", 0.834, 0.502, 0.5668], ["C", 0.9959, 0.8336, 0.5668], ["C", 0.001, 0.334, 0.5671], ["Si", 0.1658, 0.6673, 0.5267], ["Si", 0.3331, 0.9996, 0.5256], ["Si", 0.1659, 0.1665, 0.5261], ["Si", 0.333, 0.5001, 0.5262], ["Si", 0.4993, 0.8331, 0.526], ["Si", 0.5003, 0.3334, 0.5249], ["Si", 0.6672, 0.667, 0.5262], ["Si", 0.8322, 0.9991, 0.5261], ["Si", 0.6662, 0.1666, 0.5251], ["Si", 0.8342, 0.5012, 0.5264], ["Si", 0.9989, 0.8329, 0.5267], ["Si", 0.0007, 0.3339, 0.5264], ["C", 0.1667, 0.5, 0.5127], ["C", 0.3333, 0.8333, 0.5127], ["C", 0.1667, 1.0, 0.5127], ["C", 0.3333, 0.3333, 0.5127], ["C", 0.5, 0.6667, 0.5127], ["C", 0.5, 0.1667, 0.5127], ["C", 0.6667, 0.5, 0.5127], ["C", 0.8333, 0.8333, 0.5127], ["C", 0.6667, 1.0, 0.5127], ["C", 0.8333, 0.3333, 0.5127], ["C", 0.0, 0.6667, 0.5127], ["C", 0.0, 0.1667, 0.5127], ["Si", 0.1667, 0.5, 0.4727], ["Si", 0.3333, 0.8333, 0.4727], ["Si", 0.1667, 1.0, 0.4727], ["Si", 0.3333, 0.3333, 0.4727], ["Si", 0.5, 0.6667, 0.4727], ["Si", 0.5, 0.1667, 0.4727], ["Si", 0.6667, 0.5, 0.4727], ["Si", 0.8333, 0.8333, 0.4727], ["Si", 0.6667, 1.0, 0.4727], ["Si", 0.8333, 0.3333, 0.4727], ["Si", 0.0, 0.6667, 0.4727], ["Si", 0.0, 0.1667, 0.4727], ["C", 0.1667, 0.6667, 0.4593], ["C", 0.3333, 0.0, 0.4593], ["C", 0.1667, 0.1667, 0.4593], ["C", 0.3333, 0.5, 0.4593], ["C", 0.5, 0.8333, 0.4593], ["C", 0.5, 0.3333, 0.4593], ["C", 0.6667, 0.6667, 0.4593], ["C", 0.8333, 0.0, 0.4593], ["C", 0.6667, 0.1667, 0.4593], ["C", 0.8333, 0.5, 0.4593], ["C", 0.0, 0.8333, 0.4593], ["C", 0.0, 0.3333, 0.4593], ["Si", 0.1667, 0.6667, 0.4195], ["Si", 0.3333, 0.0, 0.4195], ["Si", 0.1667, 0.1667, 0.4195], ["Si", 0.3333, 0.5, 0.4195], ["Si", 0.5, 0.8333, 0.4195], ["Si", 0.5, 0.3333, 0.4195], ["Si", 0.6667, 0.6667, 0.4195], ["Si", 0.8333, 0.0, 0.4195], ["Si", 0.6667, 0.1667, 0.4195], ["Si", 0.8333, 0.5, 0.4195], ["Si", 0.0, 0.8333, 0.4195], ["Si", 0.0, 0.3333, 0.4195], ["C", 1.0, 0.5, 0.4063], ["C", 0.1667, 0.8333, 0.4063], ["C", 0.0, 0.0, 0.4063], ["C", 0.1667, 0.3333, 0.4063], ["C", 0.3333, 0.6667, 0.4063], ["C", 0.3333, 0.1667, 0.4063], ["C", 0.5, 0.5, 0.4063], ["C", 0.6667, 0.8333, 0.4063], ["C", 0.5, 1.0, 0.4063], ["C", 0.6667, 0.3333, 0.4063], ["C", 0.8333, 0.6667, 0.4063], ["C", 0.8333, 0.1667, 0.4063], ["Si", 1.0, 0.5, 0.3663], ["Si", 0.1667, 0.8333, 0.3663], ["Si", 0.0, 0.0, 0.3663], ["Si", 0.1667, 0.3333, 0.3663], ["Si", 0.3333, 0.6667, 0.3663], ["Si", 0.3333, 0.1667, 0.3663], ["Si", 0.5, 0.5, 0.3663], ["Si", 0.6667, 0.8333, 0.3663], ["Si", 0.5, 1.0, 0.3663], ["Si", 0.6667, 0.3333, 0.3663], ["Si", 0.8333, 0.6667, 0.3663], ["Si", 0.8333, 0.1667, 0.3663], ["C", 0.1667, 0.6667, 0.3529], ["C", 0.3333, 0.0, 0.3529], ["C", 0.1667, 0.1667, 0.3529], ["C", 0.3333, 0.5, 0.3529], ["C", 0.5, 0.8333, 0.3529], ["C", 0.5, 0.3333, 0.3529], ["C", 0.6667, 0.6667, 0.3529], ["C", 0.8333, 0.0, 0.3529], ["C", 0.6667, 0.1667, 0.3529], ["C", 0.8333, 0.5, 0.3529], ["C", 0.0, 0.8333, 0.3529], ["C", 0.0, 0.3333, 0.3529], ["H", 0.1667, 0.6667, 0.3303], ["H", 0.3333, 0.0, 0.3303], ["H", 0.1667, 0.1667, 0.3303], ["H", 0.3333, 0.5, 0.3303], ["H", 0.5, 0.8333, 0.3303], ["H", 0.5, 0.3333, 0.3303], ["H", 0.6667, 0.6667, 0.3303], ["H", 0.8333, 0.0, 0.3303], ["H", 0.6667, 0.1667, 0.3303], ["H", 0.8333, 0.5, 0.3303], ["H", 0.0, 0.8333, 0.3303], ["H", 0.0, 0.3333, 0.3303], ["Si", 0.0044, 0.503, 0.0053], ["Si", 0.1685, 0.8312, 0.999], ["Si", 0.9953, 0.0005, 0.9997], ["Si", 0.1615, 0.3302, 0.0003], ["Si", 0.3301, 0.661, 0.9972], ["Si", 0.3224, 0.1591, 0.0005], ["Si", 0.4953, 0.4934, 0.9963], ["Si", 0.6616, 0.8389, 0.9973], ["Si", 0.4998, 0.008, 0.9995], ["Si", 0.6756, 0.3401, 0.0003], ["Si", 0.839, 0.6716, 0.9982], ["Si", 0.8337, 0.1763, 0.0005], ["C", 0.1713, 0.6698, 0.0141], ["C", 0.3306, 0.9985, 0.0136], ["C", 0.1615, 0.1652, 0.0139], ["C", 0.3324, 0.497, 0.0124], ["C", 0.4952, 0.8349, 0.0118], ["C", 0.4989, 0.3295, 0.0115], ["C", 0.6651, 0.6673, 0.0103], ["C", 0.8303, 0.0036, 0.0125], ["C", 0.6667, 0.1707, 0.0139], ["C", 0.836, 0.5056, 0.0144], ["C", 0.0027, 0.8364, 0.0126], ["C", 0.0007, 0.3346, 0.0152], ["Si", 0.1679, 0.6674, 0.0535], ["Si", 0.3327, 0.9993, 0.0532], ["Si", 0.1657, 0.1663, 0.0534], ["Si", 0.334, 0.5, 0.0523], ["Si", 0.4989, 0.8332, 0.0521], ["Si", 0.4998, 0.3329, 0.0523], ["Si", 0.666, 0.6668, 0.0515], ["Si", 0.8324, 0.0002, 0.0526], ["Si", 0.6663, 0.1669, 0.0534], ["Si", 0.8338, 0.5012, 0.0538], ["Si", 0.0004, 0.8339, 0.0527], ["Si", 0.0004, 0.3335, 0.0542], ["C", 0.1667, 0.5, 0.0664], ["C", 0.3333, 0.8333, 0.0664], ["C", 0.1667, 1.0, 0.0664], ["C", 0.3333, 0.3333, 0.0664], ["C", 0.5, 0.6667, 0.0664], ["C", 0.5, 0.1667, 0.0664], ["C", 0.6667, 0.5, 0.0664], ["C", 0.8333, 0.8333, 0.0664], ["C", 0.6667, 1.0, 0.0664], ["C", 0.8333, 0.3333, 0.0664], ["C", 0.0, 0.6667, 0.0664], ["C", 0.0, 0.1667, 0.0664], ["Si", 0.1667, 0.5, 0.1064], ["Si", 0.3333, 0.8333, 0.1064], ["Si", 0.1667, 1.0, 0.1064], ["Si", 0.3333, 0.3333, 0.1064], ["Si", 0.5, 0.6667, 0.1064], ["Si", 0.5, 0.1667, 0.1064], ["Si", 0.6667, 0.5, 0.1064], ["Si", 0.8333, 0.8333, 0.1064], ["Si", 0.6667, 1.0, 0.1064], ["Si", 0.8333, 0.3333, 0.1064], ["Si", 0.0, 0.6667, 0.1064], ["Si", 0.0, 0.1667, 0.1064], ["C", 0.1667, 0.6667, 0.1197], ["C", 0.3333, 0.0, 0.1197], ["C", 0.1667, 0.1667, 0.1197], ["C", 0.3333, 0.5, 0.1197], ["C", 0.5, 0.8333, 0.1197], ["C", 0.5, 0.3333, 0.1197], ["C", 0.6667, 0.6667, 0.1197], ["C", 0.8333, 0.0, 0.1197], ["C", 0.6667, 0.1667, 0.1197], ["C", 0.8333, 0.5, 0.1197], ["C", 0.0, 0.8333, 0.1197], ["C", 0.0, 0.3333, 0.1197], ["Si", 0.1667, 0.6667, 0.1596], ["Si", 0.3333, 0.0, 0.1596], ["Si", 0.1667, 0.1667, 0.1596], ["Si", 0.3333, 0.5, 0.1596], ["Si", 0.5, 0.8333, 0.1596], ["Si", 0.5, 0.3333, 0.1596], ["Si", 0.6667, 0.6667, 0.1596], ["Si", 0.8333, 0.0, 0.1596], ["Si", 0.6667, 0.1667, 0.1596], ["Si", 0.8333, 0.5, 0.1596], ["Si", 0.0, 0.8333, 0.1596], ["Si", 0.0, 0.3333, 0.1596], ["C", 1.0, 0.5, 0.1728], ["C", 0.1667, 0.8333, 0.1728], ["C", 0.0, 0.0, 0.1728], ["C", 0.1667, 0.3333, 0.1728], ["C", 0.3333, 0.6667, 0.1728], ["C", 0.3333, 0.1667, 0.1728], ["C", 0.5, 0.5, 0.1728], ["C", 0.6667, 0.8333, 0.1728], ["C", 0.5, 1.0, 0.1728], ["C", 0.6667, 0.3333, 0.1728], ["C", 0.8333, 0.6667, 0.1728], ["C", 0.8333, 0.1667, 0.1728], ["Si", 1.0, 0.5, 0.2128], ["Si", 0.1667, 0.8333, 0.2128], ["Si", 0.0, 0.0, 0.2128], ["Si", 0.1667, 0.3333, 0.2128], ["Si", 0.3333, 0.6667, 0.2128], ["Si", 0.3333, 0.1667, 0.2128], ["Si", 0.5, 0.5, 0.2128], ["Si", 0.6667, 0.8333, 0.2128], ["Si", 0.5, 1.0, 0.2128], ["Si", 0.6667, 0.3333, 0.2128], ["Si", 0.8333, 0.6667, 0.2128], ["Si", 0.8333, 0.1667, 0.2128], ["C", 0.1667, 0.6667, 0.2261], ["C", 0.3333, 0.0, 0.2261], ["C", 0.1667, 0.1667, 0.2261], ["C", 0.3333, 0.5, 0.2261], ["C", 0.5, 0.8333, 0.2261], ["C", 0.5, 0.3333, 0.2261], ["C", 0.6667, 0.6667, 0.2261], ["C", 0.8333, 0.0, 0.2261], ["C", 0.6667, 0.1667, 0.2261], ["C", 0.8333, 0.5, 0.2261], ["C", 0.0, 0.8333, 0.2261], ["C", 0.0, 0.3333, 0.2261], ["H", 0.1667, 0.6667, 0.2488], ["H", 0.3333, 0.0, 0.2488], ["H", 0.1667, 0.1667, 0.2488], ["H", 0.3333, 0.5, 0.2488], ["H", 0.5, 0.8333, 0.2488], ["H", 0.5, 0.3333, 0.2488], ["H", 0.6667, 0.6667, 0.2488], ["H", 0.8333, 0.0, 0.2488], ["H", 0.6667, 0.1667, 0.2488], ["H", 0.8333, 0.5, 0.2488], ["H", 0.0, 0.8333, 0.2488], ["H", 0.0, 0.3333, 0.2488], ["O", 0.9853, 0.9987, 0.9649], ["Si", 0.6158, 0.8369, 0.8087], ["La", 0.1275, 0.6397, 0.8719], ["O", 0.682, 0.1765, 0.6594], ["N", 0.2573, 0.4062, 0.688], ["O", 0.6263, 0.6356, 0.6733], ["La", 0.4841, 0.4721, 0.7145], ["O", 0.967, 0.9664, 0.7424], ["La", 0.4413, 0.8462, 0.933], ["O", 0.9723, 0.0818, 0.6737], ["O", 0.329, 0.6666, 0.6142], ["N", 0.3107, 0.1201, 0.9028], ["N", 0.9375, 0.5245, 0.7455], ["La", 0.994, 0.0112, 0.7957], ["O", 0.3485, 0.921, 0.8703], ["O", 0.9038, 0.3629, 0.7925], ["O", 0.5169, 0.0205, 0.6134], ["Si", 0.5007, 0.3247, 0.6258], ["N", 0.2425, 0.2344, 0.7994], ["O", 0.3236, 0.2436, 0.7433], ["N", 0.3121, 0.6418, 0.9614], ["O", 0.2809, 0.4267, 0.8557], ["O", 0.7091, 0.3638, 0.966], ["La", 0.9947, 0.2892, 0.6486], ["La", 0.9418, 0.533, 0.9454], ["N", 0.4646, 0.6828, 0.7302], ["O", 0.7673, 0.6375, 0.7256], ["N", 0.9614, 0.0388, 0.8908], ["O", 0.0603, 0.9089, 0.8338], ["N", 0.6931, 0.4826, 0.7751], ["La", 0.81, 0.8442, 0.6488], ["O", 0.3543, 0.1887, 0.612], ["Si", 0.9776, 0.3978, 0.76], ["La", 0.1157, 0.9455, 0.9322], ["Si", 0.3016, 0.1615, 0.7735], ["O", 0.294, 0.135, 0.9663], ["O", 0.6374, 0.8829, 0.9], ["Si", 0.4226, 0.0945, 0.8801], ["N", 0.179, 0.8767, 0.616], ["La", 0.1681, 0.0426, 0.6477], ["Si", 0.4289, 0.8133, 0.7136], ["O", 0.98, 0.1661, 0.8327], ["O", 0.4987, 0.6613, 0.8099], ["O", 0.3825, 0.7602, 0.6799], ["La", 0.1416, 0.3962, 0.814], ["La", 0.4978, 0.1356, 0.6939], ["La", 0.1575, 0.5373, 0.7102], ["La", 0.1082, 0.1825, 0.7158], ["O", 0.303, 0.639, 0.9], ["Si", 0.7597, 0.4931, 0.7413], ["O", 0.0008, 0.723, 0.9003], ["O", 0.823, 0.6628, 0.6164], ["O", 0.9849, 0.0087, 0.6143], ["La", 0.1935, 0.1786, 0.8618], ["O", 0.2326, 0.0509, 0.6958], ["N", 0.6439, 0.3353, 0.7223], ["N", 0.6552, 0.8549, 0.9615], ["N", 0.5719, 0.9834, 0.723], ["La", 0.4872, 0.6624, 0.8678], ["N", 0.2685, 0.7839, 0.7291], ["O", 0.1773, 0.3392, 0.6159], ["O", 0.1341, 0.3112, 0.9664], ["O", 0.9176, 0.4051, 0.8786], ["O", 0.7713, 0.5576, 0.8351], ["La", 0.3364, 0.7084, 0.7714], ["O", 0.1735, 0.818, 0.9644], ["La", 0.6577, 0.1737, 0.76], ["O", 0.842, 0.2107, 0.9669], ["O", 0.7292, 0.8852, 0.7823], ["La", 0.4963, 0.2422, 0.9407], ["La", 0.9247, 0.6002, 0.7986], ["O", 0.8043, 0.1683, 0.6126], ["La", 0.8079, 0.531, 0.6625], ["N", 0.1588, 0.4692, 0.7627], ["La", 0.8024, 0.098, 0.8669], ["La", 0.5241, 0.4165, 0.8088], ["La", 0.6746, 0.6701, 0.9375], ["La", 0.0665, 0.8247, 0.7189], ["O", 0.4854, 0.3176, 0.6595], ["N", 0.9881, 0.7668, 0.6706], ["O", 0.9986, 0.4975, 0.6158], ["La", 0.8719, 0.7996, 0.8689], ["O", 0.5825, 0.1548, 0.8967], ["O", 0.9017, 0.241, 0.7432], ["O", 0.9931, 0.4768, 0.6731], ["O", 0.6466, 0.8143, 0.6145], ["Si", 0.6575, 0.1642, 0.6261], ["La", 0.7219, 0.8553, 0.7323], ["La", 0.3284, 0.9756, 0.8207], ["O", 0.4569, 0.1759, 0.7847], ["O", 0.5017, 0.0374, 0.9653], ["La", 0.6961, 0.4047, 0.8733], ["O", 0.1644, 0.6558, 0.8206], ["N", 0.485, 0.4701, 0.96], ["La", 0.1699, 0.7089, 0.6445], ["N", 0.4541, 0.1983, 0.8495], ["N", 0.6324, 0.582, 0.8887], ["O", 0.7057, 0.8739, 0.8388], ["O", 0.1925, 0.9825, 0.7757], ["La", 0.4136, 0.5719, 0.6494], ["O", 0.5064, 0.4719, 0.6127], ["La", 0.284, 0.4514, 0.9341], ["N", 0.8628, 0.6709, 0.9624], ["O", 0.5229, 0.922, 0.8048], ["N", 0.6494, 0.316, 0.6145], ["La", 0.8353, 0.0509, 0.9366]]}, "structure_after_r2scan": {"lattice_angstrom": [[9.228, 5.328, 0.0], [-9.228, 5.328, 0.0], [0.0, 0.0, 47.324]], "sites_fractional": [["Si", 1.0, 0.4982, 0.5807], ["Si", 0.1677, 0.8424, 0.5811], ["Si", 0.9983, 0.0006, 0.5802], ["Si", 0.1701, 0.3331, 0.581], ["Si", 0.3334, 0.6669, 0.58], ["Si", 0.3358, 0.1673, 0.5761], ["Si", 0.5033, 0.498, 0.5774], ["Si", 0.6638, 0.8278, 0.5815], ["Si", 0.5005, 0.9996, 0.5783], ["Si", 0.6699, 0.3339, 0.5767], ["Si", 0.8348, 0.6649, 0.5807], ["Si", 0.8313, 0.1651, 0.5768], ["C", 0.1664, 0.6687, 0.5674], ["C", 0.3361, 0.0012, 0.5653], ["C", 0.167, 0.1662, 0.5663], ["C", 0.3352, 0.4998, 0.5667], ["C", 0.5005, 0.8327, 0.5667], ["C", 0.5025, 0.3336, 0.564], ["C", 0.6681, 0.6656, 0.5664], ["C", 0.8303, 0.9971, 0.5666], ["C", 0.6664, 0.1659, 0.5643], ["C", 0.8359, 0.5005, 0.566], ["C", 0.9982, 0.8341, 0.5666], ["C", 0.0022, 0.3322, 0.5666], ["Si", 0.1662, 0.6672, 0.5269], ["Si", 0.3334, 0.9994, 0.5257], ["Si", 0.166, 0.1663, 0.5261], ["Si", 0.3334, 0.4999, 0.5263], ["Si", 0.5002, 0.8331, 0.5264], ["Si", 0.5007, 0.3336, 0.5248], ["Si", 0.6672, 0.667, 0.5263], ["Si", 0.8324, 0.9985, 0.5263], ["Si", 0.6663, 0.1663, 0.525], ["Si", 0.8344, 0.5007, 0.5261], ["Si", 0.9994, 0.8332, 0.5266], ["Si", 0.0009, 0.3335, 0.5263], ["C", 0.1667, 0.5, 0.5127], ["C", 0.3333, 0.8333, 0.5127], ["C", 0.1667, 1.0, 0.5127], ["C", 0.3333, 0.3333, 0.5127], ["C", 0.5, 0.6667, 0.5127], ["C", 0.5, 0.1667, 0.5127], ["C", 0.6667, 0.5, 0.5127], ["C", 0.8333, 0.8333, 0.5127], ["C", 0.6667, 1.0, 0.5127], ["C", 0.8333, 0.3333, 0.5127], ["C", 0.0, 0.6667, 0.5127], ["C", 0.0, 0.1667, 0.5127], ["Si", 0.1667, 0.5, 0.4727], ["Si", 0.3333, 0.8333, 0.4727], ["Si", 0.1667, 1.0, 0.4727], ["Si", 0.3333, 0.3333, 0.4727], ["Si", 0.5, 0.6667, 0.4727], ["Si", 0.5, 0.1667, 0.4727], ["Si", 0.6667, 0.5, 0.4727], ["Si", 0.8333, 0.8333, 0.4727], ["Si", 0.6667, 1.0, 0.4727], ["Si", 0.8333, 0.3333, 0.4727], ["Si", 0.0, 0.6667, 0.4727], ["Si", 0.0, 0.1667, 0.4727], ["C", 0.1667, 0.6667, 0.4593], ["C", 0.3333, 0.0, 0.4593], ["C", 0.1667, 0.1667, 0.4593], ["C", 0.3333, 0.5, 0.4593], ["C", 0.5, 0.8333, 0.4593], ["C", 0.5, 0.3333, 0.4593], ["C", 0.6667, 0.6667, 0.4593], ["C", 0.8333, 0.0, 0.4593], ["C", 0.6667, 0.1667, 0.4593], ["C", 0.8333, 0.5, 0.4593], ["C", 0.0, 0.8333, 0.4593], ["C", 0.0, 0.3333, 0.4593], ["Si", 0.1667, 0.6667, 0.4195], ["Si", 0.3333, 0.0, 0.4195], ["Si", 0.1667, 0.1667, 0.4195], ["Si", 0.3333, 0.5, 0.4195], ["Si", 0.5, 0.8333, 0.4195], ["Si", 0.5, 0.3333, 0.4195], ["Si", 0.6667, 0.6667, 0.4195], ["Si", 0.8333, 0.0, 0.4195], ["Si", 0.6667, 0.1667, 0.4195], ["Si", 0.8333, 0.5, 0.4195], ["Si", 0.0, 0.8333, 0.4195], ["Si", 0.0, 0.3333, 0.4195], ["C", 1.0, 0.5, 0.4063], ["C", 0.1667, 0.8333, 0.4063], ["C", 0.0, 0.0, 0.4063], ["C", 0.1667, 0.3333, 0.4063], ["C", 0.3333, 0.6667, 0.4063], ["C", 0.3333, 0.1667, 0.4063], ["C", 0.5, 0.5, 0.4063], ["C", 0.6667, 0.8333, 0.4063], ["C", 0.5, 1.0, 0.4063], ["C", 0.6667, 0.3333, 0.4063], ["C", 0.8333, 0.6667, 0.4063], ["C", 0.8333, 0.1667, 0.4063], ["Si", 1.0, 0.5, 0.3663], ["Si", 0.1667, 0.8333, 0.3663], ["Si", 0.0, 0.0, 0.3663], ["Si", 0.1667, 0.3333, 0.3663], ["Si", 0.3333, 0.6667, 0.3663], ["Si", 0.3333, 0.1667, 0.3663], ["Si", 0.5, 0.5, 0.3663], ["Si", 0.6667, 0.8333, 0.3663], ["Si", 0.5, 1.0, 0.3663], ["Si", 0.6667, 0.3333, 0.3663], ["Si", 0.8333, 0.6667, 0.3663], ["Si", 0.8333, 0.1667, 0.3663], ["C", 0.1667, 0.6667, 0.3529], ["C", 0.3333, 0.0, 0.3529], ["C", 0.1667, 0.1667, 0.3529], ["C", 0.3333, 0.5, 0.3529], ["C", 0.5, 0.8333, 0.3529], ["C", 0.5, 0.3333, 0.3529], ["C", 0.6667, 0.6667, 0.3529], ["C", 0.8333, 0.0, 0.3529], ["C", 0.6667, 0.1667, 0.3529], ["C", 0.8333, 0.5, 0.3529], ["C", 0.0, 0.8333, 0.3529], ["C", 0.0, 0.3333, 0.3529], ["H", 0.1667, 0.6667, 0.3303], ["H", 0.3333, 0.0, 0.3303], ["H", 0.1667, 0.1667, 0.3303], ["H", 0.3333, 0.5, 0.3303], ["H", 0.5, 0.8333, 0.3303], ["H", 0.5, 0.3333, 0.3303], ["H", 0.6667, 0.6667, 0.3303], ["H", 0.8333, 0.0, 0.3303], ["H", 0.6667, 0.1667, 0.3303], ["H", 0.8333, 0.5, 0.3303], ["H", 0.0, 0.8333, 0.3303], ["H", 0.0, 0.3333, 0.3303], ["Si", 0.0003, 0.4989, 0.0113], ["Si", 0.1677, 0.8343, 0.9995], ["Si", 0.996, 0.0008, 0.9998], ["Si", 0.1608, 0.3289, 0.0004], ["Si", 0.3286, 0.6601, 0.9963], ["Si", 0.3243, 0.1613, 0.0004], ["Si", 0.4994, 0.4948, 0.9965], ["Si", 0.662, 0.8369, 0.9965], ["Si", 0.4983, 0.0043, 0.999], ["Si", 0.6769, 0.338, 0.0004], ["Si", 0.8412, 0.673, 0.9981], ["Si", 0.8297, 0.1701, 0.0006], ["C", 0.1675, 0.6672, 0.0133], ["C", 0.3313, 0.999, 0.0134], ["C", 0.1623, 0.1653, 0.0139], ["C", 0.3326, 0.497, 0.0118], ["C", 0.4945, 0.8325, 0.0112], ["C", 0.5006, 0.33, 0.0116], ["C", 0.6671, 0.6674, 0.0103], ["C", 0.83, 0.0012, 0.0126], ["C", 0.6651, 0.1676, 0.0139], ["C", 0.8358, 0.5052, 0.0147], ["C", 0.0026, 0.8371, 0.013], ["C", 0.9982, 0.3316, 0.0151], ["Si", 0.1683, 0.6681, 0.0541], ["Si", 0.3328, 0.9999, 0.053], ["Si", 0.1662, 0.1663, 0.0533], ["Si", 0.3346, 0.4999, 0.0521], ["Si", 0.4992, 0.8326, 0.0518], ["Si", 0.4996, 0.3322, 0.0523], ["Si", 0.6667, 0.6674, 0.0515], ["Si", 0.8318, 0.9993, 0.0525], ["Si", 0.6653, 0.1656, 0.0532], ["Si", 0.8325, 0.5011, 0.0546], ["Si", 0.0004, 0.8347, 0.0528], ["Si", 0.9998, 0.3318, 0.0549], ["C", 0.1667, 0.5, 0.0664], ["C", 0.3333, 0.8333, 0.0664], ["C", 0.1667, 1.0, 0.0664], ["C", 0.3333, 0.3333, 0.0664], ["C", 0.5, 0.6667, 0.0664], ["C", 0.5, 0.1667, 0.0664], ["C", 0.6667, 0.5, 0.0664], ["C", 0.8333, 0.8333, 0.0664], ["C", 0.6667, 1.0, 0.0664], ["C", 0.8333, 0.3333, 0.0664], ["C", 0.0, 0.6667, 0.0664], ["C", 0.0, 0.1667, 0.0664], ["Si", 0.1667, 0.5, 0.1064], ["Si", 0.3333, 0.8333, 0.1064], ["Si", 0.1667, 1.0, 0.1064], ["Si", 0.3333, 0.3333, 0.1064], ["Si", 0.5, 0.6667, 0.1064], ["Si", 0.5, 0.1667, 0.1064], ["Si", 0.6667, 0.5, 0.1064], ["Si", 0.8333, 0.8333, 0.1064], ["Si", 0.6667, 1.0, 0.1064], ["Si", 0.8333, 0.3333, 0.1064], ["Si", 0.0, 0.6667, 0.1064], ["Si", 0.0, 0.1667, 0.1064], ["C", 0.1667, 0.6667, 0.1197], ["C", 0.3333, 0.0, 0.1197], ["C", 0.1667, 0.1667, 0.1197], ["C", 0.3333, 0.5, 0.1197], ["C", 0.5, 0.8333, 0.1197], ["C", 0.5, 0.3333, 0.1197], ["C", 0.6667, 0.6667, 0.1197], ["C", 0.8333, 0.0, 0.1197], ["C", 0.6667, 0.1667, 0.1197], ["C", 0.8333, 0.5, 0.1197], ["C", 0.0, 0.8333, 0.1197], ["C", 0.0, 0.3333, 0.1197], ["Si", 0.1667, 0.6667, 0.1596], ["Si", 0.3333, 0.0, 0.1596], ["Si", 0.1667, 0.1667, 0.1596], ["Si", 0.3333, 0.5, 0.1596], ["Si", 0.5, 0.8333, 0.1596], ["Si", 0.5, 0.3333, 0.1596], ["Si", 0.6667, 0.6667, 0.1596], ["Si", 0.8333, 0.0, 0.1596], ["Si", 0.6667, 0.1667, 0.1596], ["Si", 0.8333, 0.5, 0.1596], ["Si", 0.0, 0.8333, 0.1596], ["Si", 0.0, 0.3333, 0.1596], ["C", 1.0, 0.5, 0.1728], ["C", 0.1667, 0.8333, 0.1728], ["C", 0.0, 0.0, 0.1728], ["C", 0.1667, 0.3333, 0.1728], ["C", 0.3333, 0.6667, 0.1728], ["C", 0.3333, 0.1667, 0.1728], ["C", 0.5, 0.5, 0.1728], ["C", 0.6667, 0.8333, 0.1728], ["C", 0.5, 1.0, 0.1728], ["C", 0.6667, 0.3333, 0.1728], ["C", 0.8333, 0.6667, 0.1728], ["C", 0.8333, 0.1667, 0.1728], ["Si", 1.0, 0.5, 0.2128], ["Si", 0.1667, 0.8333, 0.2128], ["Si", 0.0, 0.0, 0.2128], ["Si", 0.1667, 0.3333, 0.2128], ["Si", 0.3333, 0.6667, 0.2128], ["Si", 0.3333, 0.1667, 0.2128], ["Si", 0.5, 0.5, 0.2128], ["Si", 0.6667, 0.8333, 0.2128], ["Si", 0.5, 1.0, 0.2128], ["Si", 0.6667, 0.3333, 0.2128], ["Si", 0.8333, 0.6667, 0.2128], ["Si", 0.8333, 0.1667, 0.2128], ["C", 0.1667, 0.6667, 0.2261], ["C", 0.3333, 0.0, 0.2261], ["C", 0.1667, 0.1667, 0.2261], ["C", 0.3333, 0.5, 0.2261], ["C", 0.5, 0.8333, 0.2261], ["C", 0.5, 0.3333, 0.2261], ["C", 0.6667, 0.6667, 0.2261], ["C", 0.8333, 0.0, 0.2261], ["C", 0.6667, 0.1667, 0.2261], ["C", 0.8333, 0.5, 0.2261], ["C", 0.0, 0.8333, 0.2261], ["C", 0.0, 0.3333, 0.2261], ["H", 0.1667, 0.6667, 0.2488], ["H", 0.3333, 0.0, 0.2488], ["H", 0.1667, 0.1667, 0.2488], ["H", 0.3333, 0.5, 0.2488], ["H", 0.5, 0.8333, 0.2488], ["H", 0.5, 0.3333, 0.2488], ["H", 0.6667, 0.6667, 0.2488], ["H", 0.8333, 0.0, 0.2488], ["H", 0.6667, 0.1667, 0.2488], ["H", 0.8333, 0.5, 0.2488], ["H", 0.0, 0.8333, 0.2488], ["H", 0.0, 0.3333, 0.2488], ["O", 0.9891, 0.9999, 0.965], ["Si", 0.6454, 0.7965, 0.8096], ["La", 0.1385, 0.5509, 0.8707], ["O", 0.6901, 0.1808, 0.6591], ["N", 0.2959, 0.4141, 0.6898], ["O", 0.6456, 0.626, 0.675], ["La", 0.5158, 0.4887, 0.7164], ["O", 0.0071, 0.9764, 0.7447], ["La", 0.4522, 0.8421, 0.9299], ["O", 0.9944, 0.0702, 0.6761], ["O", 0.3353, 0.6641, 0.6144], ["N", 0.3292, 0.1168, 0.9031], ["N", 0.9736, 0.5192, 0.7449], ["La", 0.0198, 0.9762, 0.7957], ["O", 0.3631, 0.9049, 0.8746], ["O", 0.946, 0.3419, 0.7891], ["O", 0.5208, 0.0202, 0.6136], ["Si", 0.5073, 0.3245, 0.6255], ["N", 0.2801, 0.2067, 0.7998], ["O", 0.3649, 0.2065, 0.7435], ["N", 0.3003, 0.6403, 0.9606], ["O", 0.2796, 0.4132, 0.8568], ["O", 0.7183, 0.3646, 0.9667], ["La", 0.9928, 0.2596, 0.6482], ["La", 0.9955, 0.5692, 0.9478], ["N", 0.5116, 0.7054, 0.7302], ["O", 0.8142, 0.6576, 0.7324], ["N", 0.9907, 0.0021, 0.8906], ["O", 0.0675, 0.8368, 0.8293], ["N", 0.7262, 0.4494, 0.7751], ["La", 0.8375, 0.8188, 0.6479], ["O", 0.3597, 0.1909, 0.6113], ["Si", 0.0185, 0.3904, 0.7568], ["La", 0.1302, 0.9622, 0.9323], ["Si", 0.3361, 0.1285, 0.7744], ["O", 0.3, 0.1441, 0.9659], ["O", 0.6504, 0.861, 0.8988], ["Si", 0.4402, 0.0789, 0.8827], ["N", 0.1777, 0.8756, 0.6162], ["La", 0.189, 0.0513, 0.6474], ["Si", 0.4609, 0.8247, 0.7141], ["O", 0.0165, 0.1396, 0.8306], ["O", 0.5358, 0.6192, 0.8096], ["O", 0.4065, 0.7645, 0.6807], ["La", 0.1794, 0.3701, 0.8087], ["La", 0.507, 0.1384, 0.6958], ["La", 0.1853, 0.5434, 0.7066], ["La", 0.1471, 0.1884, 0.717], ["O", 0.3351, 0.6225, 0.9002], ["Si", 0.7995, 0.5005, 0.7415], ["O", 0.0054, 0.6406, 0.9006], ["O", 0.8319, 0.6577, 0.6151], ["O", 0.9926, 0.0129, 0.6148], ["La", 0.2252, 0.1732, 0.8618], ["O", 0.2522, 0.0399, 0.694], ["N", 0.6887, 0.3654, 0.7174], ["N", 0.6591, 0.8508, 0.9604], ["N", 0.6007, 0.9982, 0.7222], ["La", 0.5186, 0.6454, 0.8678], ["N", 0.3006, 0.7849, 0.7307], ["O", 0.1765, 0.3329, 0.6156], ["O", 0.1276, 0.3098, 0.9668], ["O", 0.928, 0.324, 0.8782], ["O", 0.8129, 0.5121, 0.8371], ["La", 0.3695, 0.7039, 0.7701], ["O", 0.1714, 0.8189, 0.9649], ["La", 0.6996, 0.1952, 0.757], ["O", 0.8369, 0.1971, 0.9669], ["O", 0.7505, 0.867, 0.7823], ["La", 0.5117, 0.2423, 0.9416], ["La", 0.9682, 0.5843, 0.7998], ["O", 0.8058, 0.1664, 0.6121], ["La", 0.8087, 0.4902, 0.6686], ["N", 0.2004, 0.4589, 0.7585], ["La", 0.8373, 0.0646, 0.8646], ["La", 0.5639, 0.3869, 0.81], ["La", 0.6893, 0.6683, 0.9364], ["La", 0.092, 0.82, 0.7206], ["O", 0.4893, 0.3034, 0.6589], ["N", 0.996, 0.7343, 0.674], ["O", 0.9965, 0.4893, 0.6151], ["La", 0.9066, 0.7544, 0.8678], ["O", 0.59, 0.1308, 0.9021], ["O", 0.9406, 0.2401, 0.7379], ["O", 0.005, 0.4488, 0.6726], ["O", 0.6578, 0.8092, 0.6159], ["Si", 0.6616, 0.165, 0.6259], ["La", 0.7639, 0.8816, 0.7312], ["La", 0.36, 0.9455, 0.8239], ["O", 0.4902, 0.1396, 0.7866], ["O", 0.4977, 0.0273, 0.9646], ["La", 0.7266, 0.371, 0.8766], ["O", 0.187, 0.6106, 0.8217], ["N", 0.4956, 0.4765, 0.9602], ["La", 0.1583, 0.6942, 0.642], ["N", 0.4847, 0.1766, 0.8514], ["N", 0.6587, 0.5567, 0.8881], ["O", 0.7492, 0.8303, 0.838], ["O", 0.2231, 0.9508, 0.7767], ["La", 0.4412, 0.5929, 0.6497], ["O", 0.5101, 0.4712, 0.6131], ["La", 0.2935, 0.4452, 0.9364], ["N", 0.8718, 0.6718, 0.9626], ["O", 0.54, 0.8684, 0.8131], ["N", 0.6536, 0.315, 0.6139], ["La", 0.8377, 0.0485, 0.936]]}, "definitions": "The barrier for holes is the channel's valence edge less the insulator's, and that for electrons is the insulator's conduction edge less the channel's. By our own rule, the glass's valence edge passes over one filled level for every 20 anions, which in oxides usually puts it 0.2 to 0.7 eV under the highest, and with nitrogen can put it further. Its conduction edge passes over up to as many empty levels that are spread over fewer than ten atoms.", "run_times": ["r²SCAN and HSE06 on the channel's crystal (8 atoms): 8 s on 16 vCPUs (Intel Xeon).", "melt, quench and vibrations of the glass with PET-MAD, 6 runs (98 atoms): 1,778 to 2,466 s each on 4 vCPUs (AMD EPYC).", "r²SCAN relaxation of the glass in the DFT code, 6 runs (98 atoms): 191 to 949 s each on 16 vCPUs (AMD EPYC, Intel Xeon).", "levels of the glass in the DFT code, once with HSE06 and twice with dielectric-dependent PBE0, 6 runs (98 atoms): 305 to 619 s each on 16 vCPUs (AMD EPYC, Intel Xeon).", "melt and quench of the insulator on the channel with PET-MAD, 10 runs (274 atoms): 828 to 1,574 s each on 16 vCPUs (AMD EPYC).", "r²SCAN relaxation of the stack in the DFT code, 10 runs (370 atoms): 290 to 992 s each on 16 vCPUs (Intel Xeon)."]}